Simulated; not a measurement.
{"formula": "MgFeSnO4", "space_group": "Imma", "property": "Bader charges", "method": {"name": "r²SCAN+U (U = 2.5 eV on Fe), with Bader's analysis of the density", "program": "our DFT code", "known_error": "In our tests on over 100 crystals, our DFT code's and VASP's mean charges of an element differed by 0.01 e in the median, and by about 0.3 e at most, in perchlorates, where our DFT code's match a calculation with all the electrons."}, "notes": ["A Bader charge is not an oxidation state: in a salt it's usually smaller, and in an alloy it also counts how the atoms share the space.", "Our own script averages the atoms' charges, and gives any maximum of the density on a bond between two like atoms of a non-metal or metalloid to those atoms.", "The values leave out spin–orbit coupling.", "The remaining notes are on the crystal's structure and ground state.", "In our tests on oxides, the gap in r²SCAN with a U missed measured ones by 0.5 eV on average, and was about as often too wide as too narrow.", "r²SCAN+U can choose the wrong magnetic order, or give one to a crystal that really has none."], "caution": "The crystal's structure or ground state is in some doubt; see the notes after the results.", "structure": {"cell": {"a": 6.016, "b": 6.254, "c": 8.827}, "sites": [["Mg", "4e", 0, 0.25, 0.6385], ["Fe", "4c", 0.25, 0.25, 0.25], ["Sn", "4a", 0, 0, 0], ["O", "8h", 0, 0.011, 0.2311], ["O", "8i", 0.2334, 0.25, 0.9997]], "relaxed_in": "r²SCAN+U (U = 2.5 eV on Fe)", "starting_structure": "a calculated one from the Alexandria database"}, "values": {"mean_charges_e": {"Mg": 1.75, "Fe": 1.45, "Sn": 2.52, "O": -1.43}, "mean_basin_volumes_Å3": {"Mg": 5.5, "Fe": 9.4, "Sn": 9.8, "O": 14.6}}, "ground_state": {"method": "r²SCAN+U", "program": "our DFT code", "energy_above_hull_meV_per_atom": 20, "magnetic_order": "antiferromagnetic"}, "notes_on_the_results": {"notes": ["The remaining notes are on the crystal's structure and ground state.", "The lowest calculated mixture of competing phases rests on the fitted energy of Fe, with which that metal's compounds are usually off by 0.1 eV for each of its atoms, and seldom by over 0.3. Alloys and other metal-rich compounds of Fe are left out in r²SCAN+U, and one of them might lower the mixture."]}, "run_times": {"this_property": ["Our DFT code, r²SCAN+U single point with Bader charges (28 atoms, 108 k-points, spin-polarised): 45 s on 16 vCPUs (AMD EPYC)."]}}